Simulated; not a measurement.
{"formula": "Sc12MgIn3", "space_group": "P4/mmm", "property": "orbital make-up of the electronic states", "method": {"name": "r²SCAN, with Löwdin's projections of the states", "program": "our DFT code", "known_error": "In our tests on 61 crystals, our DFT code and VASP agreed within 0.05 eV on a centre and 1 point on a share nine times in ten, but another choice of orbitals often changes a share by 10 to 60% of itself, and typically moves a centre by 0.1 eV, or by 0.3 for an early metal's d and 0.7 for a metal's p."}, "notes": ["Our DFT code projects the states on free atoms' orbitals, made orthogonal by Löwdin's method, and our own script averages over energy, so counts and shares are approximate.", "A shell's centre is the mean energy of the middle 80% of its filled states, over all its element's atoms, and its marks are the means around their 10% and 90% points. Its count includes its share of the bonds, so a formally empty shell has one too.", "Energies are from the Fermi level, and states are counted down to −17 eV. A shell may have gaps between its marks, so its centre is a mean and needn't be a level. Weight in a distant band can pull a mark far out, and the centre too.", "Densities of states are of both spins, and are converged to about 5%, except beside narrow peaks and in dips. Those at the Fermi level are averaged over about 0.1 eV, so beside a steep edge they take in its tail.", "The rest of the states lies in shells that aren't named, such as most elements' outer s, or in no orbital, as between the atoms. Most metals' empty p shells aren't projected on, so their neighbours' counts and shares take in part of that weight.", "The d shell of Sc is wide enough to take in part of the neighbours' states, so its weight in the filled states and at the Fermi level can be too high.", "These states are calculated without spin–orbit coupling, which would split In 5p.", "The remaining notes are on the crystal's structure and ground state.", "r²SCAN can give a metal moments that are too large, or that the real one lacks, and can choose the wrong order."], "caution": "The crystal's structure or ground state is in some doubt; see the notes after the results.", "values": {"filled_shells": {"Sc 3d": {"electrons_per_atom": 1.9, "centre_eV": -0.96, "lower_mark_eV": -2.9, "upper_mark_eV": -0.2}, "In 5s": {"electrons_per_atom": 1.3, "centre_eV": -5.85, "lower_mark_eV": -6.8, "upper_mark_eV": -3.5}, "In 5p": {"electrons_per_atom": 2.9, "centre_eV": -1.89, "lower_mark_eV": -3.6, "upper_mark_eV": -0.7}}, "states_at_the_fermi_level_per_eV_per_atom": 0.73, "mean_states_per_eV_per_atom_in_ranges_from_the_fermi_level": {"−1.5 to 0 eV": 1.02, "−0.3 to 0 eV": 1.07, "0 to 0.3 eV": 0.73, "0 to 1.5 eV": 1.14}, "shares_at_the_fermi_level_percent": {"Sc 3d": 85, "In 5p": 4, "the rest": 11}, "states_at_the_fermi_level_per_eV_per_atom_of_its_element": {"Sc 3d": 0.83, "In 5s": 0.005, "In 5p": 0.16}}, "structure": {"cell": {"a": 4.533, "c": 18.274}, "sites": [["Sc", "1a", 0, 0, 0], ["Sc", "1b", 0, 0, 0.5], ["Sc", "2g", 0, 0, 0.2532], ["Sc", "4i", 0, 0.5, 0.1293], ["Sc", "4i", 0, 0.5, 0.3765], ["Mg", "1c", 0.5, 0.5, 0], ["In", "1d", 0.5, 0.5, 0.5], ["In", "2h", 0.5, 0.5, 0.2524]], "relaxed_in": "r²SCAN", "starting_structure": "a calculated one from the Alexandria database"}, "ground_state": {"method": "r²SCAN", "program": "our DFT code", "energy_above_hull_meV_per_atom": 29, "magnetic_order": "ferromagnetic", "kind_of_order_is_decided_in_this_method": false}, "notes_on_the_results": {"notes": ["Within 1.5 eV of the Fermi level the density of states, per eV and atom and averaged over about 0.1 eV, is highest (1.93) at +0.95 eV. It stays above half of that from +0.48 to +1.23 eV. Within 1.5 eV of the Fermi level it is lowest (0.60) at the lower end of that range.", "The remaining notes are on the crystal's structure and ground state.", "The magnetic order is undecided, since the lowest states are too close to rank with confidence."]}, "run_times": {"this_property": ["Our DFT code, r²SCAN single point with density of states (16 atoms, 192 k-points, 900-point k-mesh for the density of states, spin-polarised): 76 s on 16 vCPUs (AMD EPYC)."]}}